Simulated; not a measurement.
{"series": "Mg on In's site in ordered InGaZnO4, at each charge, as a scatterer of heat", "what_changes": "the charge", "about": "These values are gathered from the members' own records, and the series may have further members that aren't given here. A pair of members is compared in the methods that have both. The methods disagree on it if two put it in opposite orders, each by more than any stated margin, and it's otherwise too close to tell if one is within that margin. Signs are counted likewise. A percentage is null where the mean size is within the margin. Agreement between methods doesn't show that they're right.", "quantities": [{"quantity": "the thermal resistivity that 1e20 defects per cm³ add at 300 K, in m K/kW", "methods_and_checks": ["Each value is from VASP's force constants in that method, our T-matrix for one defect, and phono3py's Boltzmann equation, with our own sum over the three lowest branches. HSE06 and PBEsol take part of their force constants from r²SCAN, so the three aren't independent. Scattering by free carriers is left out, and for dopants that give them the measured added resistivity is typically four times r²SCAN's. For other impurities r²SCAN's is typically off by a factor of 1.6, either way. Both missed our pass mark of 1.5. Defects nearly always lower the conductivity, so the tally of signs says little here."], "members": [{"member": "a charge of +1", "r²SCAN": 12.9, "HSE06": 11.7, "PBEsol": 14.0}, {"member": "a charge of −1", "r²SCAN": 3.46, "HSE06": 3.35, "PBEsol": 3.56}], "agreement": {"all methods": {"on_each_member's_sign": {"agree": 2, "disagree": 0}, "on_each_pair's_order": {"agree": 1, "disagree": 0}}, "HSE06 against r²SCAN": {"on_each_member's_sign": {"agree": 2, "disagree": 0}, "on_each_pair's_order": {"agree": 1, "disagree": 0}, "mean_difference": -0.655, "mean_absolute_difference_as_percent_of_the_mean_size": 8.0, "mean_absolute_difference_in_changes_between_members_as_percent_of_their_mean_size": 11.5}, "PBEsol against r²SCAN": {"on_each_member's_sign": {"agree": 2, "disagree": 0}, "on_each_pair's_order": {"agree": 1, "disagree": 0}, "mean_difference": 0.6, "mean_absolute_difference_as_percent_of_the_mean_size": 7.3, "mean_absolute_difference_in_changes_between_members_as_percent_of_their_mean_size": 10.6}}}, {"quantity": "the fall in the conductivity, as a mean over directions, at 300 K with 1e20 defects per cm³, in per cent", "methods_and_checks": ["Each value is from VASP's force constants in that method, our T-matrix for one defect, and phono3py's Boltzmann equation, with our own sum over the three lowest branches. HSE06 and PBEsol take part of their force constants from r²SCAN, so the three aren't independent. Scattering by free carriers is left out, and for dopants that give them the measured added resistivity is typically four times r²SCAN's. For other impurities r²SCAN's is typically off by a factor of 1.6, either way. Both missed our pass mark of 1.5. Defects nearly always lower the conductivity, so the tally of signs says little here."], "members": [{"member": "a charge of +1", "r²SCAN": 24.2, "HSE06": 22.9, "PBEsol": 24.7}, {"member": "a charge of −1", "r²SCAN": 7.9, "HSE06": 7.9, "PBEsol": 7.7}], "agreement": {"margin": 1.0, "all methods": {"on_each_member's_sign": {"agree": 2, "disagree": 0}, "on_each_pair's_order": {"agree": 1, "disagree": 0}}, "HSE06 against r²SCAN": {"on_each_member's_sign": {"agree": 2, "disagree": 0}, "on_each_pair's_order": {"agree": 1, "disagree": 0}, "mean_difference": -0.65, "mean_absolute_difference_as_percent_of_the_mean_size": 4.0, "mean_absolute_difference_in_changes_between_members_as_percent_of_their_mean_size": 8.0}, "PBEsol against r²SCAN": {"on_each_member's_sign": {"agree": 2, "disagree": 0}, "on_each_pair's_order": {"agree": 1, "disagree": 0}, "mean_difference": 0.15, "mean_absolute_difference_as_percent_of_the_mean_size": 2.2, "mean_absolute_difference_in_changes_between_members_as_percent_of_their_mean_size": 4.3}}}, {"quantity": "the guest's mean stiffness against being moved alone, as a change in per cent from that of the atom that it replaces", "methods_and_checks": ["Each value is from VASP's force constants in that method, our T-matrix for one defect, and phono3py's Boltzmann equation, with our own sum over the three lowest branches. HSE06 and PBEsol take part of their force constants from r²SCAN, so the three aren't independent. Scattering by free carriers is left out, and for dopants that give them the measured added resistivity is typically four times r²SCAN's. For other impurities r²SCAN's is typically off by a factor of 1.6, either way. Both missed our pass mark of 1.5."], "members": [{"member": "a charge of +1", "r²SCAN": -35.0, "HSE06": -37.0, "PBEsol": -35.0}, {"member": "a charge of −1", "r²SCAN": -50.0, "HSE06": -52.0, "PBEsol": -49.0}], "agreement": {"margin": 2.0, "all methods": {"on_each_member's_sign": {"agree": 2, "disagree": 0}, "on_each_pair's_order": {"agree": 1, "disagree": 0}}, "HSE06 against r²SCAN": {"on_each_member's_sign": {"agree": 2, "disagree": 0}, "on_each_pair's_order": {"agree": 1, "disagree": 0}, "mean_difference": -2.0, "mean_absolute_difference_as_percent_of_the_mean_size": 4.7, "mean_absolute_difference_in_changes_between_members_as_percent_of_their_mean_size": 0.0}, "PBEsol against r²SCAN": {"on_each_member's_sign": {"agree": 2, "disagree": 0}, "on_each_pair's_order": {"agree": 1, "disagree": 0}, "mean_difference": 0.5, "mean_absolute_difference_as_percent_of_the_mean_size": 1.2, "mean_absolute_difference_in_changes_between_members_as_percent_of_their_mean_size": 6.7}}}]}